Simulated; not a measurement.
{"formula": "Rb2MnSe2S", "space_group": "P-1", "property": "effective masses", "method": {"name": "r²SCAN+rVV10 without spin–orbit coupling or phonons, as the bare bands' conductivity masses, averaged over each edge's carriers at 300 K", "program": "The DFT code and BoltzTraP2 26.3.1"}, "notes": ["A carrier's mass is the harmonic mean over directions.", "The distance to the next band is the least at one k-point, among the states within 0.1 eV of the edge.", "The moments are held in their order, which a real crystal may have lost at 300 K. Another order, even of nearly the same energy, can halve or double a heavy mass.", "The remaining notes are on the crystal's structure and ground state.", "Without a U, the gap in r²SCAN+rVV10 of a compound with moments on an open d shell can be several times too narrow.", "r²SCAN+rVV10 can choose the wrong magnetic order, or give one to a crystal that really has none."], "caution": "Some of these results are doubtful; see the notes after them.", "structure": {"cell": {"a": 6.93, "b": 7.171, "c": 8.961, "alpha": 70.94, "beta": 70.11, "gamma": 66.74}, "sites": [["Rb", "2i", 0.0853, 0.1819, 0.1487], ["Rb", "2i", 0.3428, 0.5507, 0.3206], ["Mn", "2i", 0.3858, 0.0427, 0.6647], ["Se", "2i", 0.1675, 0.3508, 0.7346], ["Se", "2i", 0.3872, 0.8207, 0.9119], ["S", "2i", 0.2929, 0.9487, 0.4928]], "relaxed_in": "r²SCAN+rVV10", "starting_structure": "a calculated one from the Open Quantum Materials Database"}, "values": {"electron_mass_mₑ": 9.5, "electron_masses_by_direction_mₑ": {"at 19° from [10−1]": 5.4, "at 5° from [101]": 9.1, "at 4° from the normal to the ac plane": 45}, "electron_density_of_states_mass_mₑ": 10, "effective_density_of_conduction_states_at_300_K_per_cm3": 8.2e+20, "distance_to_the_next_conduction_band_of_its_spin_eV": 0.0, "hole_mass_mₑ": 8.7, "hole_masses_by_direction_mₑ": {"at 2° from [01−1]": 3.5, "at 12° from the normal to the bc plane": 28, "at 19° from [011]": 37}, "hole_density_of_states_mass_mₑ": 8.3, "effective_density_of_valence_states_at_300_K_per_cm3": 6e+20, "distance_to_the_next_valence_band_of_its_spin_eV": 0.02}, "ground_state": {"method": "r²SCAN+rVV10", "program": "dft", "energy_above_hull_meV_per_atom": 113, "magnetic_order": "antiferromagnetic"}, "notes_on_the_results": {"notes": ["The gap of these bands, 0.39 eV, is well under HSE06's, 0.96, but HSE06 can overstate the gaps of such compounds, so either may be the nearer.", "The real crystal may be a metal, without these band edges.", "The magnetic cell is twice as large as the crystal's primitive cell. That folds the bands, so the next band can be the same one, brought from another wavevector."], "on_the_method": {"known_error": "We have no test on magnets or on bands as narrow as its electrons' and holes', whose masses depend strongly on the functional, and whose real carriers often hop as small polarons."}}, "run_times": {"this_property": ["r²SCAN+rVV10 single point with band energies, 6 runs (24 atoms, 60 k-points, spin-polarised): from 50 s (bands at 2 k-points) to 6.5 min (bands at 320 k-points) on 16 vCPUs (Intel Xeon), summing to 18 min.", "BoltzTraP2, band interpolation and Boltzmann transport (24 atoms, 20 bands, 549 irreducible k-points): 6 s on 4 vCPUs (Intel Xeon).", "Together these used 4.8 vCPU-hours."]}}